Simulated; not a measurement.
{"formula": "RbKSe3", "space_group": "Cmc2_1", "property": "effective masses", "method": {"name": "r²SCAN+rVV10 without spin–orbit coupling or phonons, as the bare bands' conductivity masses, averaged over each edge's carriers at 300 K", "program": "The DFT code and BoltzTraP2 26.3.1", "known_error": "In our tests against HSE06 with spin–orbit coupling, r²SCAN's mean masses were 8% off for the electrons of 12 semiconductors and 13% off for the holes of nine, which were mostly too light."}, "notes": ["A carrier's mass is the harmonic mean over directions.", "The distance to the next band is the least at one k-point, among the states within 0.1 eV of the edge.", "Coordinates of k are in the reciprocal axes of the conventional cell."], "caution": "The crystal's structure or ground state is in some doubt; see the notes after the results.", "structure": {"cell": {"a": 7.789, "b": 10.443, "c": 7.707}, "sites": [["Rb", "4a", 0, 0.0753, 0], ["K", "4a", 0, 0.4008, 0.2178], ["Se", "4a", 0, 0.2899, 0.6597], ["Se", "8b", 0.2378, 0.3367, 0.845]], "relaxed_in": "r²SCAN+rVV10", "starting_structure": "a calculated one, made by putting other elements into a structure from the Materials Project or the Crystallography Open Database and relaxing it with the learned potential PET-OMat"}, "values": {"electron_mass_mₑ": 0.52, "electron_masses_by_direction_mₑ": {"along a": 0.27, "along c": 0.54, "along b": 5.7}, "electron_density_of_states_mass_mₑ": 0.93, "effective_density_of_conduction_states_at_300_K_per_cm3": 2.2e+19, "conduction_bottom_at": "zone-boundary point k = (0, 1, 0)", "distance_to_the_next_conduction_band_eV": 0.86, "hole_mass_mₑ": 2.3, "hole_masses_by_direction_mₑ": {"along c": 1.5, "along a": 1.8, "along b": 12}, "hole_density_of_states_mass_mₑ": 4.4, "effective_density_of_valence_states_at_300_K_per_cm3": 2.3e+20, "valence_top_at": "near k = (0.62, 0, 0)", "distance_to_the_next_valence_band_eV": 0.12}, "ground_state": {"method": "r²SCAN+rVV10", "program": "dft", "energy_above_hull_meV_per_atom": 0, "magnetic_order": "none"}, "notes_on_the_results": {"notes": ["The remaining notes are on the crystal's structure and ground state.", "At its size, the gap in r²SCAN+rVV10 is typically 20 to 40% too narrow, by our tests, and can be under half the real one."]}, "run_times": {"this_property": ["r²SCAN+rVV10 single point with band energies, 2 runs (10 atoms, 36 k-points): 6 s (bands at 1 k-point) and 28 s (bands at 42 k-points) on 4 vCPUs.", "r²SCAN+rVV10 single point with band energies, 5 runs (10 atoms, 36 k-points): from 13 s (bands at 257 k-points) to 49 s (bands at 250 k-points) on 16 vCPUs, summing to 2.2 min.", "BoltzTraP2, band interpolation and Boltzmann transport (10 atoms, 4 bands, 760 irreducible k-points): 22 s on 4 vCPUs (AMD EPYC).", "Together these used 40 vCPU-minutes."]}}